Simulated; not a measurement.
{"formula": "SrCa5Au6", "space_group": "Cmmm", "property": "orbital make-up of the electronic states", "method": {"name": "r²SCAN, with Löwdin's projections of the states", "program": "our DFT code", "known_error": "In our tests on 61 crystals, our DFT code and VASP agreed within 0.05 eV on a centre and 1 point on a share nine times in ten, but another choice of orbitals often changes a share by 10 to 60% of itself, and typically moves a centre by 0.1 eV, or by 0.3 for an early metal's d and 0.7 for a metal's p."}, "notes": ["Our DFT code projects the states on free atoms' orbitals, made orthogonal by Löwdin's method, and our own script averages over energy, so counts and shares are approximate.", "A shell's centre is the mean energy of the middle 80% of its filled states, over all its element's atoms, and its marks are the means around their 10% and 90% points. Its count includes its share of the bonds, so a formally empty shell has one too.", "Energies are from the Fermi level, and states are counted down to −12 eV. A shell may have gaps between its marks, so its centre is a mean and needn't be a level. Weight in a distant band can pull a mark far out, and the centre too.", "Densities of states are of both spins, and are converged to about 5%, except beside narrow peaks and in dips. Those at the Fermi level are averaged over about 0.1 eV, so beside a steep edge they take in its tail.", "The empty d shells of Sr and Ca are projected on for the shares, and not for the counts.", "The d shells of Sr and Ca are wide enough to take in part of the neighbours' states, so their weight at the Fermi level can be too high.", "These states are calculated without spin–orbit coupling, which would split Au 5d."], "caution": "Some of these results are doubtful; see the notes after them.", "structure": {"cell": {"a": 5.155, "b": 15.463, "c": 7.265}, "sites": [["Sr", "2a", 0, 0, 0], ["Ca", "2d", 0, 0, 0.5], ["Ca", "4i", 0, 0.3322, 0], ["Ca", "4j", 0, 0.3334, 0.5], ["Au", "4l", 0, 0.5, 0.2648], ["Au", "8n", 0, 0.1711, 0.2559]], "relaxed_in": "r²SCAN", "starting_structure": "a calculated one from the Alexandria database"}, "values": {"filled_shells": {"Au 5d": {"electrons_per_atom": 9.9, "centre_eV": -4.72, "lower_mark_eV": -5.2, "upper_mark_eV": -4.1}}, "states_at_the_fermi_level_per_eV_per_atom": 0.68, "mean_states_per_eV_per_atom_in_ranges_from_the_fermi_level": {"−1.5 to 0 eV": 0.31, "−0.3 to 0 eV": 0.64, "0 to 0.3 eV": 0.67, "0 to 1.5 eV": 0.55}, "shares_at_the_fermi_level_percent": {"Ca 3d": 41, "Sr 4d": 11, "Au 5d": 4, "the rest": 44}, "states_at_the_fermi_level_per_eV_per_atom_of_its_element": {"Sr 4d": 0.93, "Ca 3d": 0.67, "Au 5d": 0.05}}, "ground_state": {"method": "r²SCAN", "program": "our DFT code", "energy_above_hull_meV_per_atom": 49, "magnetic_order": "none"}, "notes_on_the_results": {"notes": ["Within 1.5 eV of the Fermi level the density of states, per eV and atom and averaged over about 0.1 eV, is highest (0.68) at −0.05 eV. Within 1.5 eV of the Fermi level it is lowest (0.12) at the lower end of that range.", "The rest of the states lies in shells that aren't named, such as most elements' outer s, or in no orbital, as between the atoms. At the Fermi level it is so large that the named shells are a poor description. Most metals' empty p shells aren't projected on, so their neighbours' counts and shares take in part of that weight."]}, "run_times": {"this_property": ["Our DFT code, r²SCAN single point with density of states, 2 runs (12 atoms, 245 k-points, 1,764-point k-mesh for the density of states): 47 to 58 s each on 16 vCPUs.", "Of these, the runs added for the analysis of the shells (methods run: r²SCAN) used 13 vCPU-minutes.", "Of these, the runs added for the analysis of the Fermi level (methods run: r²SCAN) used 15 vCPU-minutes.", "A calculation may also rest on runs that weren't added for it."]}}